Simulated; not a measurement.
{"series": "Loss of OtBu from Zr(OtBu)Z3 as a radical, in the gas", "what_changes": "the ligand Z, which stays", "about": "These values are gathered from the members' own records, and the series may have further members that aren't given here. A pair of members is compared in the methods that have both. The methods disagree on it if two put it in opposite orders, each by more than any stated margin, and it's otherwise too close to tell if one is within that margin. Signs are counted likewise. A percentage is null where the mean size is within the margin. Agreement between methods doesn't show that they're right.", "quantities": [{"quantity": "the reaction's enthalpy at 298 K, in kJ/mol", "methods_and_checks": ["Single points, in Gaussian bases, on PBE0-D3(BJ) structures, with shared vibrational and spin–orbit terms. CCSD(T) is in a triple-zeta basis, with MP2's correction to quadruple zeta. A member may never have been made. The check that follows covers only the members that are marked as within it. On 30 measured transition metals' bond enthalpies (nearly all to F, Cl or methyl, and none of them to Zr or Hf), ωB97M-V is off by a mean of 18 kJ/mol (4.8%), and passes the marks that were set beforehand."], "members": [{"member": "ZrCl3(OtBu) (Z = Cl)", "ωB97M-V": 495.8, "PBE0-D3(BJ)": 484.4, "r²SCAN-D4": 483.0, "ωB97M(2)": 506.1, "CCSD(T)": 509.2}, {"member": "Zr(NMe2)3(OtBu) (Z = NMe2, dimethylamido)", "ωB97M-V": 496.0, "PBE0-D3(BJ)": 472.9, "r²SCAN-D4": 467.6, "ωB97M(2)": 498.8, "CCSD(T)": 500.9}, {"member": "Zr(OMe)3(OtBu) (Z = OMe, methoxo)", "ωB97M-V": 477.9, "PBE0-D3(BJ)": 460.2, "r²SCAN-D4": 454.7, "ωB97M(2)": 480.8, "CCSD(T)": 486.3}, {"member": "Zr(OtBu)4 (Z = OtBu, tert-butoxo)", "ωB97M-V": 484.9, "PBE0-D3(BJ)": 467.5, "r²SCAN-D4": 459.2, "ωB97M(2)": 486.0}], "agreement": {"margin": 4.0, "all methods": {"on_each_member's_sign": {"agree": 4, "disagree": 0}, "on_each_pair's_order": {"agree": 5, "disagree": 0, "too_close_to_tell": 1}}, "PBE0-D3(BJ) against ωB97M-V": {"on_each_member's_sign": {"agree": 4, "disagree": 0}, "on_each_pair's_order": {"agree": 5, "disagree": 0, "too_close_to_tell": 1}, "mean_difference": -17.4, "mean_absolute_difference_as_percent_of_the_mean_size": 3.6, "mean_absolute_difference_in_changes_between_members_as_percent_of_their_mean_size": 54.3}, "r²SCAN-D4 against ωB97M-V": {"on_each_member's_sign": {"agree": 4, "disagree": 0}, "on_each_pair's_order": {"agree": 5, "disagree": 0, "too_close_to_tell": 1}, "mean_difference": -22.5, "mean_absolute_difference_as_percent_of_the_mean_size": 4.6, "mean_absolute_difference_in_changes_between_members_as_percent_of_their_mean_size": 75.6}, "ωB97M(2) against ωB97M-V": {"on_each_member's_sign": {"agree": 4, "disagree": 0}, "on_each_pair's_order": {"agree": 5, "disagree": 0, "too_close_to_tell": 1}, "mean_difference": 4.28, "mean_absolute_difference_as_percent_of_the_mean_size": 0.9, "mean_absolute_difference_in_changes_between_members_as_percent_of_their_mean_size": 42.5}, "CCSD(T) against ωB97M-V": {"on_each_member's_sign": {"agree": 3, "disagree": 0}, "on_each_pair's_order": {"agree": 2, "disagree": 0, "too_close_to_tell": 1}, "mean_difference": 8.9, "mean_absolute_difference_as_percent_of_the_mean_size": 1.8, "mean_absolute_difference_in_changes_between_members_as_percent_of_their_mean_size": 47.0}}}, {"quantity": "the length of the bond that breaks, in Å", "methods_and_checks": ["Relaxed in PBE0-D3(BJ), in the DFT code. On 33 measured gas-phase bond lengths, PBE0-D3(BJ) is off by a mean of 0.009 Å (0.5%), and passes the marks that were set beforehand."], "members": [{"member": "ZrCl3(OtBu) (Z = Cl)", "PBE0-D3(BJ)": 1.856}, {"member": "Zr(NMe2)3(OtBu) (Z = NMe2, dimethylamido)", "PBE0-D3(BJ)": 1.941}, {"member": "Zr(OMe)3(OtBu) (Z = OMe, methoxo)", "PBE0-D3(BJ)": 1.923}, {"member": "Zr(OtBu)4 (Z = OtBu, tert-butoxo)", "PBE0-D3(BJ)": 1.925}]}]}